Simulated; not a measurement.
{"formula": "RhPt", "space_group": "I4_1/amd", "property": "magnetic ground state among collinear orders", "method": {"name": "r²SCAN", "program": "dft", "known_error": "On metals with no moment on V to Ni or in an f shell in our tests, it told rightly whether a magnet has a net moment or is an antiferromagnet in 4 of 7, gave moments to 7 of 18 that have no magnetic order, and made weak magnets' moments several times too large. Its competing phases and elements may have used any of our builds. Put on one zero, their energies agreed within 0.13 meV per atom in nine of ten, but about one magnetic run in fifty ended in another state."}, "notes": ["The values leave out spin–orbit coupling."], "caution": "Some of these results are doubtful; see the notes after them.", "values": {"magnetic_order": "none", "kind_of_order_is_decided_in_this_method": true, "net_moment_μB_per_formula_unit": 0.0, "list_of_orders": [{"order": "parallel spins (0.2 μB on Rh)", "energy_meV_per_magnetic_atom": -0.8}, {"order": "no moments", "energy_meV_per_magnetic_atom": 0}]}, "structure": {"origin_choice": 2, "cell": {"a": 3.867, "c": 7.756}, "sites": [["Rh", "4a", 0, 0.75, 0.125], ["Pt", "4b", 0, 0.25, 0.375]], "relaxed_in": "r²SCAN", "starting_structure": "a calculated one from the Open Quantum Materials Database"}, "ground_state": {"method": "r²SCAN", "program": "dft", "energy_above_hull_meV_per_atom": 0}, "notes_on_the_results": {"notes": ["By their coarse meshes of k-points, the list's energies can be several meV off.", "This is the lowest state found from nine collinear starts. The list's distances and energies, per Rh, are from rougher runs with fewer k-points, on the structure relaxed from parallel spins. The differences below zero are too small for those runs to tell, and the lowest had no final run."]}}